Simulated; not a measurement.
{"formula": "Ti6FeSb2", "space_group": "P-62m", "property": "relaxed structure and formation energy", "method": {"name": "r²SCAN", "program": "dft", "known_error": "On magnetic metals in our tests, it missed measured formation enthalpies by 0.08 eV per atom and volumes by 2% on average. Its competing phases and elements may have used any of our builds. Put on one zero, their energies agreed within 0.13 meV per atom in nine of ten, but about one magnetic run in fifty ended in another state."}, "notes": ["A learned potential took the relaxation's first steps, and DFT finished it. No distortion of lower symmetry was looked for, except any that an order of spins or orbitals brings, so the crystal may be unstable against one.", "The values with spin–orbit coupling rest on a further run, with no atom moved and the spins started along c. All the others leave it out.", "The hull is built from a list of measured and predicted phases of these elements, in the same method. Most of those were relaxed by a learned potential and then loosely by DFT, which in a few left the potential's cell as it was.", "In our tests the cohesive energies of 22 transition metals missed by 0.4 eV per atom on average, and a compound carries its elements' errors in proportion.", "The states at the Fermi level are averaged over about 0.1 eV.", "A label such as Ti1 counts that element's sites, in the structure's order.", "The formation energy is relative to ω-Ti (lower in r²SCAN than its usual form), ferromagnetic bcc Fe and rhombohedral Sb.", "Our list of phases has no other structure of this formula, so none was compared.", "r²SCAN puts the magnetic metals Cr, Fe and Co too low in energy beside many of their compounds, so one that has been made can seem unstable, most of all where that element is among its competing phases. In our tests, the formation energies of CoSb, Co₂P, Zr₂Co, HfCo₂, FeGe, FeSi and Cr₃Si lay about 0.1 to 0.2 eV per atom above measured ones, but those of Pt's alloys with Cr or Fe (CrPt₃, FePt, FePt₃ and Fe₃Pt) lay about as far below.", "r²SCAN can give a metal moments that are too large, or that the real one lacks, and can choose the wrong order."], "structure": {"cell": {"a": 7.314, "c": 3.382}, "sites": [["Ti", "3f", 0.3888, 0, 0], ["Ti", "3g", 0.7598, 0, 0.5], ["Fe", "1a", 0, 0, 0], ["Sb", "2d", "1/3", "2/3", 0.5]], "relaxed_in": "r²SCAN", "before_relaxation": {"source": "a calculated one from the Alexandria database", "space_group": "P-62m", "cell": {"a": 7.336, "c": 3.382}, "sites": [["Ti", "3f", 0.3863, 0, 0], ["Ti", "3g", 0.7617, 0, 0.5], ["Fe", "1a", 0, 0, 0], ["Sb", "2d", "1/3", "2/3", 0.5]]}}, "values": {"formation_energy_eV_per_atom": -0.39, "energy_above_hull_meV_per_atom": 42, "cohesive_energy_eV_per_atom": 4.6, "band_gap_eV": 0.0, "states_at_fermi_level_per_eV_per_atom": 0.84, "unenhanced_sommerfeld_coefficient_mJ_per_K2_per_mol_of_atoms": 1.99, "density_g_per_cm3": 6.22, "volume_Å3_per_atom": 17.41, "magnetic_order": "ferromagnetic", "kind_of_order_is_decided_in_this_method": true, "net_moment_μB_per_formula_unit": 0.76, "formation_energy_with_spin_orbit_eV_per_atom": -0.389, "band_gap_with_spin_orbit_eV": 0.0, "states_at_fermi_level_with_spin_orbit_per_eV_per_atom": 0.84, "dimensions_of_bonding": 3, "is_polar": false, "nearest_neighbours_Å": {"Ti–Fe": 2.44, "Ti–Sb": 2.82}, "neighbours": {"Ti1": "4 Sb at 2.82 Å, 1 Fe at 2.84 Å and 8 Ti (4 at 3.01, 2 at 3.20 and 2 at 3.38 Å)", "Ti2": "2 Fe at 2.44 Å (88° apart), 2 Sb at 2.84 Å and 10 Ti at 3.01 to 3.38 Å", "Fe": "9 Ti (6 at 2.44 and 3 at 2.84 Å)", "Sb": "9 Ti (6 at 2.82 and 3 at 2.84 Å)"}, "shortest_distances_of_other_pairs_Å": {"Fe–Fe": 3.38, "Sb–Sb": 3.38}, "lowest_mixture_of_other_formulas": [{"formula": "Ti3Sb", "space_group": "Pm-3n", "share_of_atoms": 0.444, "formation_energy_eV_per_atom": -0.444, "structure_is_from": "the Materials Project"}, {"formula": "Ti2Sb", "space_group": "Cmce", "share_of_atoms": 0.333, "formation_energy_eV_per_atom": -0.551, "structure_is_from": "our own calculations"}, {"formula": "TiFe", "space_group": "Pm-3m", "share_of_atoms": 0.222, "formation_energy_eV_per_atom": -0.228, "structure_is_from": "the Materials Project"}], "energy_above_that_mixture_meV_per_atom": 42}, "notes_on_the_results": {"notes": ["The relaxed crystal is itself among the listed phases, one built by analogy with a form of Hf₆FeSb₂."]}, "run_times": {"relaxation_and_ground_state": ["The learned potential PET-OMat, first guess at the structure, which DFT may not use (9 atoms): 15 s on 4 vCPUs (AMD EPYC).", "r²SCAN single point, 7 runs (9 atoms): from 13 s (324 k-points, light settings) to 60 s (720 k-points, spin-polarised) on 4 vCPUs (AMD EPYC), summing to 3.7 min.", "r²SCAN single point, 10 runs (spin-polarised): from 21 s (18 atoms, 150 k-points, light settings) to 2.0 min (36 atoms, 144 k-points, light settings) on 16 vCPUs (AMD EPYC), summing to 8.9 min.", "r²SCAN relaxation, 2 runs (spin-polarised): 19 s (9 atoms, 275 k-points, 5 steps) and 2.5 min (36 atoms, 75 k-points, 10 steps) on 16 vCPUs (AMD EPYC).", "r²SCAN single point, 4 runs (9 atoms, spin-polarised, light settings): from 59 s (275 k-points) to 93 s (432 k-points) on 4 vCPUs (AMD EPYC), summing to 5.2 min.", "r²SCAN single point with band energies (9 atoms, 720 k-points, bands at 140 k-points, spin-polarised): 29 s on 16 vCPUs (AMD EPYC).", "r²SCAN single point with density of states (9 atoms, 144 k-points, 1,152-point k-mesh for the density of states, spin-polarised): 15 s on 16 vCPUs (AMD EPYC).", "r²SCAN+SOC single point with density of states (9 atoms, 144 k-points, 1,152-point k-mesh for the density of states): 34 s on 16 vCPUs (AMD EPYC).", "Together these used 4.1 vCPU-hours."]}}